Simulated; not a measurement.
{"formula": "C5H5AgO4", "space_group": "P2_1", "property": "relaxed structure and formation energy", "method": {"name": "r²SCAN+rVV10", "program": "dft", "known_error": "On molecular and organic crystals with hydrogen in our tests, none with a Hubbard U, it put 14 formation energies 0.1 eV per atom below their measured enthalpies, and made volumes 5% too small, on average. Its competing phases and elements may have used any of our builds. Put on one zero, their energies agreed within 0.13 meV per atom in nine of ten, but about one magnetic run in fifty ended in another state."}, "notes": ["The hull is built from a list of measured and predicted phases of these elements, in the same method. Most of those were relaxed by a learned potential and then loosely by DFT, which in a few left the potential's cell as it was.", "In our tests the cohesive energies of 22 transition metals missed by 0.4 eV per atom on average, and a compound carries its elements' errors in proportion.", "The formation energy leaves out zero-point energy, which matters with so much hydrogen.", "An organic compound can lie far above the hull and still keep, since its bonds change only over high barriers.", "The groups are judged by their atoms' distances, and leave out bonds to metals.", "A label such as Ag1 counts that element's sites, in the structure's order.", "The formation energy is relative to fcc Ag, H₂ molecules, graphite and O₂ molecules.", "Our list of phases has no other structure of this formula, so none was compared.", "r²SCAN+rVV10 puts Cu's and Ag's filled d levels too high, so such a compound's gap is typically 0.6 to 1.1 eV too narrow, and can close."], "structure": {"cell": {"a": 9.316, "b": 5.282, "c": 12.572, "beta": 108.27}, "sites": [["Ag", "2a", 0.1643, 0, 0.2772], ["Ag", "2a", 0.3215, 0.5562, 0.2958], ["H", "2a", 0.0748, 0.269, 0.6437], ["H", "2a", 0.1095, 0.0219, 0.0543], ["H", "2a", 0.1423, 0.6879, 0.8901], ["H", "2a", 0.1607, 0.7022, 0.6624], ["H", "2a", 0.2599, 0.1507, 0.6739], ["H", "2a", 0.261, 0.37, 0.0236], ["H", "2a", 0.265, 0.8106, 0.081], ["H", "2a", 0.3284, 0.568, 0.7546], ["H", "2a", 0.3371, 0.8224, 0.5627], ["H", "2a", 0.412, 0.1911, 0.111], ["C", "2a", 0.0176, 0.0354, 0.8395], ["C", "2a", 0.1599, 0.8907, 0.9046], ["C", "2a", 0.1672, 0.2978, 0.5097], ["C", "2a", 0.1838, 0.3033, 0.6319], ["C", "2a", 0.2069, 0.9678, 0.0289], ["C", "2a", 0.2504, 0.5643, 0.6696], ["C", "2a", 0.3166, 0.1852, 0.0342], ["C", "2a", 0.3297, 0.623, 0.5821], ["C", "2a", 0.3713, 0.1404, 0.935], ["C", "2a", 0.485, 0.4995, 0.6194], ["O", "2a", 0.0334, 0.2616, 0.8161], ["O", "2a", 0.1056, 0.4149, 0.1803], ["O", "2a", 0.1018, 0.1414, 0.4407], ["O", "2a", 0.2357, 0.4992, 0.4811], ["O", "2a", 0.284, 0.9637, 0.8665], ["O", "2a", 0.409, 0.1279, 0.3162], ["O", "2a", 0.474, 0.2391, 0.9114], ["O", "2a", 0.4927, 0.273, 0.5914]], "relaxed_in": "r²SCAN+rVV10", "before_relaxation": {"source": "a measured one from the Crystallography Open Database", "space_group": "P2_1", "cell": {"a": 9.564, "b": 5.416, "c": 12.867, "beta": 109.34}, "sites": [["Ag", "2a", 0.1658, 0, 0.2719], ["Ag", "2a", 0.3246, 0.5538, 0.2902], ["H", "2a", 0.0867, 0.3217, 0.6298], ["H", "2a", 0.1302, 0.009, 0.0447], ["H", "2a", 0.1371, 0.7271, 0.8867], ["H", "2a", 0.1754, 0.711, 0.6468], ["H", "2a", 0.2441, 0.207, 0.6664], ["H", "2a", 0.2604, 0.333, 0.0233], ["H", "2a", 0.2627, 0.8298, 0.0628], ["H", "2a", 0.3128, 0.5905, 0.7323], ["H", "2a", 0.35, 0.8026, 0.5686], ["H", "2a", 0.3936, 0.1768, 0.0947], ["C", "2a", 0.0128, 0.0422, 0.835], ["C", "2a", 0.1544, 0.9012, 0.896], ["C", "2a", 0.1759, 0.3212, 0.5015], ["C", "2a", 0.1826, 0.3382, 0.6198], ["C", "2a", 0.2084, 0.9652, 0.0178], ["C", "2a", 0.252, 0.5822, 0.6582], ["C", "2a", 0.315, 0.1762, 0.023], ["C", "2a", 0.3405, 0.6242, 0.5796], ["C", "2a", 0.3626, 0.1392, 0.9246], ["C", "2a", 0.4914, 0.5022, 0.6247], ["O", "2a", 0.0245, 0.2572, 0.8077], ["O", "2a", 0.1063, 0.4207, 0.1805], ["O", "2a", 0.1137, 0.1682, 0.4342], ["O", "2a", 0.2526, 0.5062, 0.4791], ["O", "2a", 0.2731, 0.9732, 0.8564], ["O", "2a", 0.4007, 0.1282, 0.3151], ["O", "2a", 0.4619, 0.2302, 0.9008], ["O", "2a", 0.4963, 0.2782, 0.6038]]}}, "values": {"formation_energy_eV_per_atom": -0.537, "energy_above_hull_meV_per_atom": 205, "cohesive_energy_eV_per_atom": 4.86, "band_gap_eV": 3.51, "gap_is_direct": false, "least_direct_gap_eV": 3.68, "density_g_per_cm3": 2.68, "volume_Å3_per_atom": 9.79, "magnetic_order": "none", "covalent_groups_of_non_metals_per_formula_unit": {"C5H5O4": 1}, "dimensions_of_bonding": 1, "is_polar": true, "nearest_neighbours_Å": {"H–C": 1.09, "C–O": 1.21, "Ag–O": 2.19}, "neighbours": {"Ag1": "4 O at 2.24 to 2.48 Å and 1 Ag at 2.73 Å [AgO₄, with angles of 84 to 152°]", "Ag2": "4 O (3 at 2.19 to 2.39 and 1 at 2.71 Å) and 1 Ag at 2.73 Å [AgO₄, with angles of 83 to 167°; 1 more O at 3.12 Å]", "H1, H2, H3, H4, H5, H6, H7, H8, H9 and H10": "1 C at 1.09 Å", "C1, C3 and C10": "2 O at 1.21 to 1.35 Å (121 to 127° apart) and 1 C at 1.50 to 1.53 Å", "C2 and C8": "1 H at 1.09 Å, 1 O at 1.44 to 1.45 Å and 2 C at 1.52 to 1.54 Å", "C4, C5, C6 and C7": "2 H at 1.09 Å (108 to 109° apart) and 2 C at 1.50 to 1.54 Å (C–C–C 102 to 104°)", "C9": "2 O at 1.21 and 1.35 Å (120° apart) and 1 C at 1.51 Å", "O1, O3 and O8": "1 C at 1.21 to 1.26 Å and 1 Ag at 2.19 to 2.42 Å (C–O–Ag 115 to 128°)", "O2": "1 C at 1.27 Å and 2 Ag at 2.21 and 2.48 Å", "O4": "2 C at 1.35 and 1.45 Å (109° apart) and 1 Ag at 2.71 Å", "O5": "2 C at 1.35 and 1.44 Å (111° apart)", "O6": "1 C at 1.26 Å and 2 Ag at 2.28 and 2.39 Å", "O7": "1 C at 1.21 Å"}, "shortest_distances_of_other_pairs_Å": {"Ag–C": 2.94}, "lowest_mixture_of_other_formulas": [{"formula": "H2O", "space_group": "R-3", "share_of_atoms": 0.5, "formation_energy_eV_per_atom": -1.067, "structure_is_from": "the Materials Project"}, {"formula": "C", "share_of_atoms": 0.283}, {"formula": "CO2", "space_group": "Pa-3", "share_of_atoms": 0.15, "formation_energy_eV_per_atom": -1.384, "structure_is_from": "the Materials Project"}, {"formula": "Ag", "share_of_atoms": 0.067}], "energy_above_that_mixture_meV_per_atom": 205}, "measured": ["Measured at 296 K: a = 9.564 Å, b = 5.416 Å, c = 12.867 Å and β = 109.34° (Nomiya et al., Journal of the Chemical Society, Dalton Transactions, 2000; COD 7009314). The relaxed volume is 6.6% smaller. In the measured cell, the relaxed fractional coordinates put every atom but H within 0.22 Å of its measured place, and every H within 0.35 Å. A measured place of H is often rough, above all where it was found with X-rays, which hardly see H and put it too near the atom that it is bonded to."], "notes_on_the_results": {"notes": ["DFT reaches this structure both by itself and after a learned potential has taken the relaxation's first steps. No distortion of lower symmetry was looked for, except any that an order of spins or orbitals brings, so the crystal may be unstable against one.", "Its volume ends 7% smaller than in the measured structure from which it began. The calculation leaves out thermal and zero-point expansion.", "Through its 4 O, each Ag shares an edge with 1 Ag. That count leaves out C.", "The strongest bonds, judged by their lengths, form chains, and the shortest contact between those is H–O at 2.32 Å. Between atoms other than H it is C–O at 2.92 Å.", "No moments survive from a start with parallel spins.", "The band gap is indirect, from the zone-boundary point k = (0, 0.5, 0) to Γ. The least direct gap lies at a point near k = (0.04, 0.41, −0.49). Here k is in the reciprocal axes of the conventional cell."]}, "run_times": {"relaxation_and_ground_state": ["The learned potential PET-MAD, first guess at the structure, which DFT may not use (60 atoms): 42 s on 4 vCPUs (AMD EPYC).", "r²SCAN+rVV10 single point, 2 runs (60 atoms, 18 k-points, spin-polarised): 20 to 21 s each on 16 vCPUs (AMD EPYC).", "r²SCAN+rVV10 relaxation, 5 runs (60 atoms): from 20 s (18 k-points, 2 steps) to 56 s (18 k-points, 15 steps) on 16 vCPUs (AMD EPYC), summing to 3.0 min.", "r²SCAN+rVV10 single point with band energies, 2 runs (60 atoms, 18 k-points): 24 s (bands at 25 k-points) and 37 s (bands at 55 k-points) on 16 vCPUs (AMD EPYC).", "Together these used 78 vCPU-minutes."]}}